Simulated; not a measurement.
{"formula": "BP", "space_group": "F-43m", "property": "point defect", "of": {"defect": "P on B's site"}, "method": {"name": "r²SCAN supercell at one k-point, searched from several starting structures in PBEsol, corrected for its size, and set against HSE06's band edges, with the energies of the states that are stable or nearly so from a larger supercell of 128 atoms", "program": "VASP 6.6.1, with our DFT code for the band edges and the permittivity, and pydefect 0.10.1 for the correction", "known_error": "This sort of defect wasn't checked systematically, but donors' levels deeper than 0.1 eV were 0.4 eV from measured ones on average, and anion vacancies' 0.6 eV; formation energies were 0.5 eV off for Schottky and Frenkel pairs, nearly all in halides, and a like calculation of neutral oxygen vacancies was 0.8 eV off; those tests had no larger supercell."}, "notes": ["Charges from +2 to 0 were calculated, in a supercell of 54 atoms whose images lie 9.6 Å apart. There, at one mean-value k-point, away from Γ, VASP relaxed eight defect structures with PBEsol, and then, with r²SCAN, the best at each charge that the defect held. A relaxation stops, often at its first step in the second functional, once it is predicted to gain under 4 meV more in the first or 8 meV in the second, and that gain is counted. One that runs out of steps may have up to 50 meV left. The size correction (after Kumagai and Oba) uses a static permittivity of 8.8.", "The remaining notes are on the crystal's structure and ground state.", "The gap in r²SCAN is typically 20 to 30% too narrow, by our tests."], "caution": "Some of these results are doubtful; see the notes after them.", "values": {"host_band_gap_eV": 1.96, "stable_charges": [2, 1, 0], "further_charges_may_be_stable": true, "transition_levels": [{"charges": "+2/+1", "above_valence_band_eV": 1.1, "below_conduction_band_eV": 0.86}, {"charges": "+1/0", "above_valence_band_eV": 1.88, "below_conduction_band_eV": 0.09, "kind": "probably a shallow donor"}], "formation_energy_with_fermi_level_at_valence_band_top_eV": {"+2": 0.48, "+1": 1.58, "0": 3.46}, "formation_energy_with_fermi_level_in_mid_gap_eV": 2.44, "growth_for_these_energies": {"favours_the_defect": "most", "chemical_potentials_from_elements_at_0_K_eV": {"P": 0.0, "B": -0.97}, "in_equilibrium_with": ["elemental P"]}, "opposite_growth": {"chemical_potentials_from_elements_at_0_K_eV": {"P": -0.71, "B": -0.26}, "in_equilibrium_with": ["solid B₆P from the Materials Project"], "adds_to_formation_energy_eV": 1.41}, "unpaired_electrons": {"+2": 0, "+1": 1, "0": 0}, "capture_of_a_carrier": {"charge_before": 1, "captures": "hole", "zero_phonon_line_eV": 1.1, "relaxation_energy_eV": 0.18, "mean_phonon_energy_meV": 60, "huang_rhys_factor": 3.0, "classical_barrier_to_nonradiative_capture_eV": 1.21, "emission_peak_if_radiative_eV": 0.93, "emission_width_at_300_K_eV": 0.27}}, "structure": {"cell": {"a": 4.537}, "sites": [["B", "4a", 0, 0, 0], ["P", "4c", 0.25, 0.25, 0.25]], "relaxed_in": "r²SCAN", "starting_structure": "a measured one from the Crystallography Open Database"}, "ground_state": {"method": "r²SCAN", "program": "our DFT code", "energy_above_hull_meV_per_atom": 0, "magnetic_order": "none"}, "notes_on_the_results": {"notes": ["Aligned by the mean electrostatic potential, HSE06's valence-band top lies 0.39 eV below r²SCAN's, and its conduction-band bottom 0.13 eV above r²SCAN's, whose gap is 1.44 eV with the supercell's settings. Unless it is said below, a deep level stays put while those edges move, so its depth changes by that edge's shift.", "With r²SCAN, VASP also relaxed the states that are stable or nearly so in a larger supercell, of 128 atoms whose images lie 12.8 Å apart, and corrected them likewise. That changed their energies by 0.00 eV at +2, +0.05 eV at +1 and −0.02 eV at 0. The results include those changes, while the structures, the relaxation that follows a capture and any other state's energy are the first cell's. Counting from the valence-band top, the first cell alone gave (+2/+1) at 1.05 eV; (+1/0) at 1.95 eV.", "At a charge of 0 the electron has a wide orbital made of the band's own states, so that electron's energy is counted from the conduction-band bottom, and moves with it from r²SCAN to HSE06.", "At a charge of +2, it has 4 P at 2.14 Å, where B had 4 P at 1.96 Å. At a charge of +1, with one unpaired electron and 69% of the atoms' spin on three P, it has 4 P at 2.15 Å, where B had 4 P at 1.96 Å. At a charge of 0, it has 4 P at 2.17 Å, where B had 4 P at 1.96 Å.", "At a charge of +1 the defect can capture a hole from the valence-band top, which frees 1.10 eV. The atoms then move, by 0.9 amu^½ Å in mass-weighted distance, and give 0.18 eV to phonons, so the emission peaks at 0.93 eV. By the forces that set off that motion, the phonons' mean energy is 60 meV, and so the Huang–Rhys factor is 3.0. That makes the band 0.24 eV wide at half its height in the cold, and 0.27 eV at 300 K. The two states' parabolas cross 1.2 eV up, which is the classical barrier to capture without light. Any error in HSE06's gap passes into these energies. Stiff modes rule the phonons' mean energy, so the Huang–Rhys factor is a lower bound. In our tests in GaN, this method's emission peaks were 0.15 to 0.9 eV too low.", "No run was made at a negative charge, since the search stops where PBEsol shows no level of the defect's own for more electrons, so such a state isn't ruled out.", "The level (+1/0) is probably shallow, since nearly all of its depth is the correction for the cell's size. Only the nearest neighbours are listed, so longer bonds may be left out."]}, "run_times": {"this_property": ["Our DFT code, r²SCAN single point (2 atoms, 7×7×7 k-mesh): 2 s on 4 vCPUs (AMD EPYC).", "Our DFT code, HSE06 single point with band energies (2 atoms, 9×9×9 k-mesh, bands at 3 k-points): 10 s on 16 vCPUs (AMD EPYC).", "Our DFT code, r²SCAN single point with band energies (2 atoms, 9×9×9 k-mesh, bands at 4 k-points): 2 s on 4 vCPUs (AMD EPYC).", "Our DFT code, r²SCAN DFPT Γ-point phonons, permittivity and Born charges with their ground state (2 atoms, 7×7×7 k-mesh, 7×7×7 k-mesh for the density and further k-points of its own for the field's response): 4 s on 4 vCPUs (AMD EPYC).", "pydefect, finite-size charge corrections, 9 runs: 2 to 3 s each on 4 vCPUs, summing to 19 s.", "Its runs, timed or not, include those on the perfect crystal, and any on an element, but not those behind its hull of competing phases."]}}